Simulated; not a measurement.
{"series": "Wet etching of Ge(OH)₃–GeH₃, with 3 further water molecules", "what_changes": "the etchant", "about": "These values are gathered from the members' own records, and the series may have further members that aren't given here. A pair of members is compared in the methods that have both. The methods disagree on it if two put it in opposite orders, each by more than any stated margin, and it's otherwise too close to tell if one is within that margin. Signs are counted likewise. A percentage is null where the mean size is within the margin. Agreement between methods doesn't show that they're right.", "quantities": [{"quantity": "the free-energy barrier at 25 °C, in kJ/mol, as the largest rise from the separate reactants, their complex or an intermediate", "methods_and_checks": ["Each cluster is a free molecule, whose name gives the bond that breaks after a dash, or as atoms 1 and 2 of its SMILES, and one step's rate isn't a film's etch rate. The functionals' values are def2-TZVPD single points by PySCF 2.15.1, in SMD water unless another continuum is named, on B3LYP-D4's structures, which a learned potential proposed, and with B3LYP-D4's vibrations. Any CCSD(T) is Psi4 1.11's DLPNO, with MP2's correction to the basis limit and ωB97M-V's solvation. The separate reactants are the cluster alone, and the etchant with its waters, each at 1 mol/L but for water, which is pure. Every method's barrier is along the path whose top is the lowest found by ωB97M-V, though it may start from a minimum beside that path, and every method's highest free energy is on that same path, which needn't be the lowest by the other methods. These calculations missed their check against measurements. ωB97M-V's barriers are 13 kJ/mol (17%) off on average for molecules in water, and order 49 of 53 clearly different pairs rightly, but its differences are about as far off as the measured ones are large. Against films' etch rates it's 27 kJ/mol (30%) off for Si, Ge and their compounds, and 44 (54%) too low for metals' oxides. It orders only 24 of 35 clear pairs of films rightly, and wrongly makes nitride faster than silica in dilute HF, and Ge slower than Si in H₂O₂.", {"for": ["OH⁻", "H₃O⁺ (hydrolysis)", "water, helped by H₃PO₄", "water, helped by NH₃", "OH⁻ with N(CH₃)₄⁺"], "about": "Water's own path also runs in such a bath, so a barrier above water's doesn't mean that this etchant slows the step."}, {"for": ["H₃O⁺ (hydrolysis)"], "about": "H₃O⁺ has to stay beside the bond, and one of its own few waters attacks, so its barrier is probably higher than in a bath. "}, {"for": ["HF with H₃O⁺", "F⁻ with NH₄⁺", "HF₂⁻ with NH₄⁺", "OH⁻ with N(CH₃)₄⁺", "H₂O₂ with HF, as an oxidant", "H₂O₂ with F⁻, as an oxidant", "H₂O₂ with NH₃, as an oxidant", "H₂O₂ with HCl, as an oxidant", "peracetic acid with HF, as an oxidant"], "about": "The etchant's parts start together, and the cost of bringing them together from a dilute bath is left out."}, {"for": ["H₂O₂, as an oxidant", "HO₂⁻, as an oxidant", "peracetic acid, as an oxidant", "H₂O₂ with HF, as an oxidant", "H₂O₂ with F⁻, as an oxidant", "H₂O₂ with NH₃, as an oxidant", "H₂O₂ with HCl, as an oxidant", "peracetic acid with HF, as an oxidant"], "about": "In our oxidations by peroxides, ωB97M-V is on average 14 kJ/mol (about 12% of the barrier) above CCSD(T) at 100 highest saddles whose O–O is over 1.7 Å, by up to 49, but on average level with it at 292 shorter ones. So a barrier with a long O–O is probably too high, and its choice between two mechanisms with unlike O–O lengths is unreliable."}, {"for": ["H₂O₂, as an oxidant", "HO₂⁻, as an oxidant", "peracetic acid, as an oxidant", "H₂O₂ with HF, as an oxidant", "H₂O₂ with F⁻, as an oxidant", "H₂O₂ with NH₃, as an oxidant", "H₂O₂ with HCl, as an oxidant", "peracetic acid with HF, as an oxidant", "ClO⁻, as an oxidant"], "about": "The products' complex is the lowest oxidised form that was found, which may lie further steps beyond the last saddle."}, {"for": ["ClO⁻, as an oxidant"], "about": "The search sought only the transfer of the oxidant's O, and not of its Cl, which may be much faster."}], "members": [{"member": "water", "note": "Associative.", "ωB97M-V": 160.3, "PBE0-D3(BJ)": 149.9, "r²SCAN-D4": 143.3, "LC-ωPBE-D3(BJ)": 169.7, "ωB97M-V in C-PCM": 162.9}, {"member": "OH⁻", "note": "Associative.", "ωB97M-V": 77.4, "PBE0-D3(BJ)": 74.0, "r²SCAN-D4": 61.3, "LC-ωPBE-D3(BJ)": 88.3, "ωB97M-V in C-PCM": 59.7}, {"member": "H₃O⁺ (hydrolysis)", "note": "Associative.", "ωB97M-V": 208.1, "PBE0-D3(BJ)": 201.0, "r²SCAN-D4": 195.0, "LC-ωPBE-D3(BJ)": 222.9, "ωB97M-V in C-PCM": 235.2}, {"member": "HF", "note": "Associative.", "ωB97M-V": 155.8, "PBE0-D3(BJ)": 151.9, "r²SCAN-D4": 145.8, "LC-ωPBE-D3(BJ)": 171.1, "ωB97M-V in C-PCM": 162.5}, {"member": "F⁻", "note": "Associative.", "ωB97M-V": 131.1, "PBE0-D3(BJ)": 124.5, "r²SCAN-D4": 116.5, "LC-ωPBE-D3(BJ)": 146.9}, {"member": "HF₂⁻", "note": "Associative.", "ωB97M-V": 145.2, "PBE0-D3(BJ)": 141.9, "r²SCAN-D4": 131.3, "LC-ωPBE-D3(BJ)": 166.6, "ωB97M-V in C-PCM": 127.0}, {"member": "HF with H₃O⁺", "note": "Associative. Its zero leaves out the coming together of HF and H₃O⁺ from a dilute bath, whose free energy is +21 kJ/mol by ωB97M-V at 1 mol/L, from three waters round each.", "ωB97M-V": 175.8, "PBE0-D3(BJ)": 174.2, "r²SCAN-D4": 170.8, "LC-ωPBE-D3(BJ)": 195.3, "ωB97M-V in C-PCM": 206.3}, {"member": "F⁻ with NH₄⁺", "note": "Associative. Its zero leaves out the coming together of F⁻ and NH₄⁺ from a dilute bath, whose free energy is −6 kJ/mol by ωB97M-V at 1 mol/L, from three waters round each.", "ωB97M-V": 145.6, "PBE0-D3(BJ)": 136.8, "r²SCAN-D4": 131.4, "LC-ωPBE-D3(BJ)": 160.4, "ωB97M-V in C-PCM": 127.5}, {"member": "HF₂⁻ with NH₄⁺", "note": "Associative. Its zero leaves out the coming together of HF₂⁻ and NH₄⁺ from a dilute bath, whose free energy is +11 kJ/mol by ωB97M-V at 1 mol/L, from three waters round each.", "ωB97M-V": 148.1, "PBE0-D3(BJ)": 144.3, "r²SCAN-D4": 139.7, "LC-ωPBE-D3(BJ)": 163.0, "ωB97M-V in C-PCM": 139.4}, {"member": "water, helped by H₃PO₄", "note": "Associative.", "ωB97M-V": 162.2, "PBE0-D3(BJ)": 153.9, "r²SCAN-D4": 149.8, "LC-ωPBE-D3(BJ)": 172.1, "ωB97M-V in C-PCM": 170.0}, {"member": "water, helped by NH₃", "note": "Associative.", "ωB97M-V": 112.0, "PBE0-D3(BJ)": 102.8, "r²SCAN-D4": 94.1, "LC-ωPBE-D3(BJ)": 116.7, "ωB97M-V in C-PCM": 102.8}, {"member": "OH⁻ with N(CH₃)₄⁺", "note": "Associative. Its zero leaves out the coming together of C₄H₁₂N⁺ and OH⁻ from a dilute bath, whose free energy is +6 kJ/mol by ωB97M-V at 1 mol/L, from three waters round each.", "ωB97M-V": 69.2, "PBE0-D3(BJ)": 66.0, "r²SCAN-D4": 55.4, "LC-ωPBE-D3(BJ)": 78.1, "ωB97M-V in C-PCM": 58.4}, {"member": "NH₂O⁻", "note": "Associative.", "ωB97M-V": 87.1, "PBE0-D3(BJ)": 85.3, "r²SCAN-D4": 81.3, "LC-ωPBE-D3(BJ)": 100.0, "ωB97M-V in C-PCM": 74.3}, {"member": "H₂O₂, as an oxidant", "note": "Oxidation in several steps.", "ωB97M-V": 125.1, "PBE0-D3(BJ)": 110.0, "r²SCAN-D4": 74.8, "LC-ωPBE-D3(BJ)": 147.6, "ωB97M-V in C-PCM": 111.4}, {"member": "HO₂⁻, as an oxidant", "note": "Oxidation in several steps.", "ωB97M-V": 87.9, "PBE0-D3(BJ)": 72.3, "r²SCAN-D4": 35.0, "LC-ωPBE-D3(BJ)": 117.2, "ωB97M-V in C-PCM": 71.3}, {"member": "peracetic acid, as an oxidant", "note": "Oxidation in several steps.", "ωB97M-V": 120.5, "PBE0-D3(BJ)": 99.2, "r²SCAN-D4": 65.3, "LC-ωPBE-D3(BJ)": 142.4, "ωB97M-V in C-PCM": 127.3}, {"member": "H₂O₂ with HF, as an oxidant", "note": "Oxidation in several steps. Its zero leaves out the coming together of HF and H₂O₂ from a dilute bath, whose free energy is +10 kJ/mol by ωB97M-V at 1 mol/L, from three waters round each. Its record lists a doubt.", "ωB97M-V": 125.8, "LC-ωPBE-D3(BJ)": 166.8, "ωB97M-V in C-PCM": 114.1}, {"member": "H₂O₂ with F⁻, as an oxidant", "note": "Oxidation in several steps. Its zero leaves out the coming together of F⁻ and H₂O₂ from a dilute bath, whose free energy is −6 kJ/mol by ωB97M-V at 1 mol/L, from three waters round each.", "ωB97M-V": 137.0, "PBE0-D3(BJ)": 113.6, "r²SCAN-D4": 72.7, "LC-ωPBE-D3(BJ)": 163.2, "ωB97M-V in C-PCM": 115.6}, {"member": "H₂O₂ with NH₃, as an oxidant", "note": "Oxidation in several steps. Its zero leaves out the coming together of NH₃ and H₂O₂ from a dilute bath, whose free energy is +3 kJ/mol by ωB97M-V at 1 mol/L, from three waters round each.", "ωB97M-V": 105.0, "PBE0-D3(BJ)": 87.4, "r²SCAN-D4": 47.2, "LC-ωPBE-D3(BJ)": 131.3, "ωB97M-V in C-PCM": 100.9}, {"member": "H₂O₂ with HCl, as an oxidant", "note": "Oxidation in several steps. Its zero leaves out the coming together of Cl⁻, H₃O⁺ and H₂O₂ from a dilute bath, whose free energy is +42 kJ/mol by ωB97M-V at 1 mol/L, from three waters round each. Its record lists a doubt.", "ωB97M-V": 110.4, "ωB97M-V in C-PCM": 102.5}, {"member": "peracetic acid with HF, as an oxidant", "note": "Oxidation in several steps. Its zero leaves out the coming together of C₂H₄O₃ and HF from a dilute bath, whose free energy is +7 kJ/mol by ωB97M-V at 1 mol/L, from three waters round each.", "ωB97M-V": 95.6, "PBE0-D3(BJ)": 87.0, "LC-ωPBE-D3(BJ)": 123.3, "ωB97M-V in C-PCM": 92.5}, {"member": "ClO⁻, as an oxidant", "note": "Oxidation in one step.", "ωB97M-V": 80.3, "PBE0-D3(BJ)": 67.6, "r²SCAN-D4": 36.9, "LC-ωPBE-D3(BJ)": 107.9, "ωB97M-V in C-PCM": 69.1}]}, {"quantity": "the path's highest free energy above the separate reactants at 25 °C, in kJ/mol", "methods_and_checks": ["Each cluster is a free molecule, whose name gives the bond that breaks after a dash, or as atoms 1 and 2 of its SMILES, and one step's rate isn't a film's etch rate. The functionals' values are def2-TZVPD single points by PySCF 2.15.1, in SMD water unless another continuum is named, on B3LYP-D4's structures, which a learned potential proposed, and with B3LYP-D4's vibrations. Any CCSD(T) is Psi4 1.11's DLPNO, with MP2's correction to the basis limit and ωB97M-V's solvation. The separate reactants are the cluster alone, and the etchant with its waters, each at 1 mol/L but for water, which is pure. Every method's barrier is along the path whose top is the lowest found by ωB97M-V, though it may start from a minimum beside that path, and every method's highest free energy is on that same path, which needn't be the lowest by the other methods. These calculations missed their check against measurements. ωB97M-V's barriers are 13 kJ/mol (17%) off on average for molecules in water, and order 49 of 53 clearly different pairs rightly, but its differences are about as far off as the measured ones are large. Against films' etch rates it's 27 kJ/mol (30%) off for Si, Ge and their compounds, and 44 (54%) too low for metals' oxides. It orders only 24 of 35 clear pairs of films rightly, and wrongly makes nitride faster than silica in dilute HF, and Ge slower than Si in H₂O₂.", {"for": ["OH⁻", "H₃O⁺ (hydrolysis)", "water, helped by H₃PO₄", "water, helped by NH₃", "OH⁻ with N(CH₃)₄⁺"], "about": "Water's own path also runs in such a bath, so a barrier above water's doesn't mean that this etchant slows the step."}, {"for": ["H₃O⁺ (hydrolysis)"], "about": "H₃O⁺ has to stay beside the bond, and one of its own few waters attacks, so its barrier is probably higher than in a bath. "}, {"for": ["HF with H₃O⁺", "F⁻ with NH₄⁺", "HF₂⁻ with NH₄⁺", "OH⁻ with N(CH₃)₄⁺", "H₂O₂ with HF, as an oxidant", "H₂O₂ with F⁻, as an oxidant", "H₂O₂ with NH₃, as an oxidant", "H₂O₂ with HCl, as an oxidant", "peracetic acid with HF, as an oxidant"], "about": "The etchant's parts start together, and the cost of bringing them together from a dilute bath is left out."}, {"for": ["H₂O₂, as an oxidant", "HO₂⁻, as an oxidant", "peracetic acid, as an oxidant", "H₂O₂ with HF, as an oxidant", "H₂O₂ with F⁻, as an oxidant", "H₂O₂ with NH₃, as an oxidant", "H₂O₂ with HCl, as an oxidant", "peracetic acid with HF, as an oxidant"], "about": "In our oxidations by peroxides, ωB97M-V is on average 14 kJ/mol (about 12% of the barrier) above CCSD(T) at 100 highest saddles whose O–O is over 1.7 Å, by up to 49, but on average level with it at 292 shorter ones. So a barrier with a long O–O is probably too high, and its choice between two mechanisms with unlike O–O lengths is unreliable."}, {"for": ["H₂O₂, as an oxidant", "HO₂⁻, as an oxidant", "peracetic acid, as an oxidant", "H₂O₂ with HF, as an oxidant", "H₂O₂ with F⁻, as an oxidant", "H₂O₂ with NH₃, as an oxidant", "H₂O₂ with HCl, as an oxidant", "peracetic acid with HF, as an oxidant", "ClO⁻, as an oxidant"], "about": "The products' complex is the lowest oxidised form that was found, which may lie further steps beyond the last saddle."}, {"for": ["ClO⁻, as an oxidant"], "about": "The search sought only the transfer of the oxidant's O, and not of its Cl, which may be much faster."}], "members": [{"member": "water", "ωB97M-V": 160.3, "PBE0-D3(BJ)": 149.9, "r²SCAN-D4": 143.3, "LC-ωPBE-D3(BJ)": 169.7, "ωB97M-V in C-PCM": 162.9}, {"member": "OH⁻", "ωB97M-V": 77.4, "PBE0-D3(BJ)": 74.0, "r²SCAN-D4": 61.3, "LC-ωPBE-D3(BJ)": 88.3, "ωB97M-V in C-PCM": 59.7}, {"member": "H₃O⁺ (hydrolysis)", "ωB97M-V": 208.1, "PBE0-D3(BJ)": 201.0, "r²SCAN-D4": 195.0, "LC-ωPBE-D3(BJ)": 222.9, "ωB97M-V in C-PCM": 235.2}, {"member": "HF", "ωB97M-V": 155.8, "PBE0-D3(BJ)": 151.9, "r²SCAN-D4": 145.8, "LC-ωPBE-D3(BJ)": 171.1, "ωB97M-V in C-PCM": 162.5}, {"member": "F⁻", "ωB97M-V": 131.1, "PBE0-D3(BJ)": 124.5, "r²SCAN-D4": 116.5, "LC-ωPBE-D3(BJ)": 146.9}, {"member": "HF₂⁻", "ωB97M-V": 145.2, "PBE0-D3(BJ)": 141.9, "r²SCAN-D4": 131.3, "LC-ωPBE-D3(BJ)": 166.6, "ωB97M-V in C-PCM": 127.0}, {"member": "HF with H₃O⁺", "ωB97M-V": 175.8, "PBE0-D3(BJ)": 174.2, "r²SCAN-D4": 170.8, "LC-ωPBE-D3(BJ)": 195.3, "ωB97M-V in C-PCM": 206.3}, {"member": "F⁻ with NH₄⁺", "ωB97M-V": 145.6, "PBE0-D3(BJ)": 136.8, "r²SCAN-D4": 131.4, "LC-ωPBE-D3(BJ)": 160.4, "ωB97M-V in C-PCM": 127.5}, {"member": "HF₂⁻ with NH₄⁺", "ωB97M-V": 148.1, "PBE0-D3(BJ)": 144.3, "r²SCAN-D4": 139.7, "LC-ωPBE-D3(BJ)": 163.0, "ωB97M-V in C-PCM": 139.4}, {"member": "water, helped by H₃PO₄", "ωB97M-V": 162.2, "PBE0-D3(BJ)": 153.9, "r²SCAN-D4": 149.8, "LC-ωPBE-D3(BJ)": 172.1, "ωB97M-V in C-PCM": 170.0}, {"member": "water, helped by NH₃", "ωB97M-V": 112.0, "PBE0-D3(BJ)": 102.8, "r²SCAN-D4": 94.1, "LC-ωPBE-D3(BJ)": 116.7, "ωB97M-V in C-PCM": 102.8}, {"member": "OH⁻ with N(CH₃)₄⁺", "ωB97M-V": 69.2, "PBE0-D3(BJ)": 66.0, "r²SCAN-D4": 55.4, "LC-ωPBE-D3(BJ)": 78.1, "ωB97M-V in C-PCM": 49.9}, {"member": "NH₂O⁻", "ωB97M-V": 87.1, "PBE0-D3(BJ)": 81.6, "r²SCAN-D4": 76.5, "LC-ωPBE-D3(BJ)": 100.0, "ωB97M-V in C-PCM": 64.0}, {"member": "H₂O₂, as an oxidant", "ωB97M-V": 125.1, "PBE0-D3(BJ)": 110.0, "r²SCAN-D4": 74.8, "LC-ωPBE-D3(BJ)": 147.6, "ωB97M-V in C-PCM": 111.4}, {"member": "HO₂⁻, as an oxidant", "ωB97M-V": 87.9, "PBE0-D3(BJ)": 72.3, "r²SCAN-D4": 35.0, "LC-ωPBE-D3(BJ)": 117.2, "ωB97M-V in C-PCM": 71.3}, {"member": "peracetic acid, as an oxidant", "ωB97M-V": 120.5, "PBE0-D3(BJ)": 99.2, "r²SCAN-D4": 65.3, "LC-ωPBE-D3(BJ)": 142.4, "ωB97M-V in C-PCM": 127.3}, {"member": "H₂O₂ with HF, as an oxidant", "ωB97M-V": 125.8, "LC-ωPBE-D3(BJ)": 166.8, "ωB97M-V in C-PCM": 114.1}, {"member": "H₂O₂ with F⁻, as an oxidant", "ωB97M-V": 137.0, "PBE0-D3(BJ)": 113.6, "r²SCAN-D4": 72.7, "LC-ωPBE-D3(BJ)": 163.2, "ωB97M-V in C-PCM": 115.6}, {"member": "H₂O₂ with NH₃, as an oxidant", "ωB97M-V": 105.0, "PBE0-D3(BJ)": 87.4, "r²SCAN-D4": 47.2, "LC-ωPBE-D3(BJ)": 131.3, "ωB97M-V in C-PCM": 100.9}, {"member": "H₂O₂ with HCl, as an oxidant", "ωB97M-V": 110.4, "ωB97M-V in C-PCM": 102.5}, {"member": "peracetic acid with HF, as an oxidant", "ωB97M-V": 95.6, "PBE0-D3(BJ)": 87.0, "LC-ωPBE-D3(BJ)": 123.3, "ωB97M-V in C-PCM": 92.5}, {"member": "ClO⁻, as an oxidant", "ωB97M-V": 80.3, "PBE0-D3(BJ)": 67.6, "r²SCAN-D4": 36.9, "LC-ωPBE-D3(BJ)": 107.9, "ωB97M-V in C-PCM": 69.1}]}, {"quantity": "the free energy of the whole reaction with the neutral reagent, between separate molecules with no explicit water at 25 °C, in kJ/mol", "methods_and_checks": ["Each cluster is a free molecule, whose name gives the bond that breaks after a dash, or as atoms 1 and 2 of its SMILES, and one step's rate isn't a film's etch rate. The functionals' values are def2-TZVPD single points by PySCF 2.15.1, in SMD water unless another continuum is named, on B3LYP-D4's structures, which a learned potential proposed, and with B3LYP-D4's vibrations. Any CCSD(T) is Psi4 1.11's DLPNO, with MP2's correction to the basis limit and ωB97M-V's solvation. The separate reactants are the cluster alone, and the etchant with its waters, each at 1 mol/L but for water, which is pure.", "Against eight measured equilibria, ωB97M-V's net reactions are 28 kJ/mol (109%) too favourable for the four in which HF replaces a borate's OH, and 6 (47%) off on average for the rest.", {"for": ["HF"], "about": "Against the NBS tables (Wagman et al., J. Phys. Chem. Ref. Data 11, Suppl. 2, 1982), ωB97M-V in SMD hydrates a lone HF 14 kJ/mol (43%) too weakly, and a water 4 kJ/mol (16%) too strongly, which by itself makes the side with HF too high."}], "members": [{"member": "water", "ωB97M-V": -9.5, "PBE0-D3(BJ)": 0.4, "r²SCAN-D4": -10.1, "LC-ωPBE-D3(BJ)": -8.6, "CCSD(T)": -6.6, "ωB97M-V in C-PCM": -18.8}, {"member": "HF", "ωB97M-V": -31.4, "PBE0-D3(BJ)": -20.1, "r²SCAN-D4": -33.6, "LC-ωPBE-D3(BJ)": -30.4, "CCSD(T)": -25.2, "ωB97M-V in C-PCM": -37.9}, {"member": "H₂O₂, as an oxidant", "ωB97M-V": -364.1, "PBE0-D3(BJ)": -348.6, "r²SCAN-D4": -358.7, "LC-ωPBE-D3(BJ)": -365.0, "CCSD(T)": -372.7, "ωB97M-V in C-PCM": -367.6}, {"member": "peracetic acid, as an oxidant", "ωB97M-V": -367.4, "PBE0-D3(BJ)": -349.6, "r²SCAN-D4": -352.5, "LC-ωPBE-D3(BJ)": -369.4, "CCSD(T)": -373.3, "ωB97M-V in C-PCM": -369.0}], "agreement": {"margin": 4.0, "all methods": {"on_each_member's_sign": {"agree": 3, "disagree": 0, "too_close_to_tell": 1}, "on_each_pair's_order": {"agree": 5, "disagree": 1}}, "PBE0-D3(BJ) against ωB97M-V": {"on_each_member's_sign": {"agree": 3, "disagree": 0, "too_close_to_tell": 1}, "on_each_pair's_order": {"agree": 5, "disagree": 0, "too_close_to_tell": 1}, "mean_difference": 13.6, "mean_absolute_difference_as_percent_of_the_mean_size": 7.1, "mean_absolute_difference_in_changes_between_members_as_percent_of_their_mean_size": 2.0}, "r²SCAN-D4 against ωB97M-V": {"on_each_member's_sign": {"agree": 4, "disagree": 0}, "on_each_pair's_order": {"agree": 5, "disagree": 0, "too_close_to_tell": 1}, "mean_difference": 4.38, "mean_absolute_difference_as_percent_of_the_mean_size": 3.0, "mean_absolute_difference_in_changes_between_members_as_percent_of_their_mean_size": 4.1}, "LC-ωPBE-D3(BJ) against ωB97M-V": {"on_each_member's_sign": {"agree": 4, "disagree": 0}, "on_each_pair's_order": {"agree": 5, "disagree": 0, "too_close_to_tell": 1}, "mean_difference": -0.25, "mean_absolute_difference_as_percent_of_the_mean_size": 0.6, "mean_absolute_difference_in_changes_between_members_as_percent_of_their_mean_size": 0.8}, "CCSD(T) against ωB97M-V": {"on_each_member's_sign": {"agree": 4, "disagree": 0}, "on_each_pair's_order": {"agree": 5, "disagree": 0, "too_close_to_tell": 1}, "mean_difference": -1.35, "mean_absolute_difference_as_percent_of_the_mean_size": 3.1, "mean_absolute_difference_in_changes_between_members_as_percent_of_their_mean_size": 3.8}, "ωB97M-V in C-PCM against ωB97M-V": {"on_each_member's_sign": {"agree": 4, "disagree": 0}, "on_each_pair's_order": {"agree": 5, "disagree": 0, "too_close_to_tell": 1}, "mean_difference": -5.23, "mean_absolute_difference_as_percent_of_the_mean_size": 2.7, "mean_absolute_difference_in_changes_between_members_as_percent_of_their_mean_size": 1.9}}}]}